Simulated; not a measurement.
{"formula": "KBrO2F2", "space_group": "Cmcm", "property": "relaxed structure and formation energy", "method": {"name": "r²SCAN", "program": "dft", "known_error": "On oxides and halides in our tests, it missed measured formation enthalpies by 0.07 eV per atom and volumes by 1% on average. Its competing phases and elements may have used any of our builds. Put on one zero, their energies agreed within 0.13 meV per atom in nine of ten, but about one magnetic run in fifty ended in another state."}, "notes": ["The hull is built from a list of measured and predicted phases of these elements, in the same method. Most of those were relaxed by a learned potential and then loosely by DFT, which in a few left the potential's cell as it was.", "The formation energy is relative to bcc K, solid Br₂, O₂ molecules and F₂ molecules.", "Our list of phases has no other structure of this formula, so none was compared.", "The gap of a halide in r²SCAN is typically 25 to 35% too narrow, by our tests."], "values": {"formation_energy_eV_per_atom": -1.147, "energy_above_hull_meV_per_atom": 111, "cohesive_energy_eV_per_atom": 2.75, "band_gap_eV": 4.72, "gap_is_direct": false, "least_direct_gap_eV": 4.74, "density_g_per_cm3": 2.64, "volume_Å3_per_atom": 19.79, "magnetic_order": "none", "dimensions_of_bonding": 3, "is_polar": false, "nearest_neighbours_Å": {"Br–O": 1.61, "Br–F": 1.99, "K–F": 2.61}, "neighbours": {"K": "4 F at 2.61 Å and 2 O at 2.76 Å [KF₄O₂ octahedron, angles 81 to 99°]", "Br": "2 O at 1.61 Å (109° apart) and 2 F at 1.99 Å", "O": "1 Br at 1.61 Å and 1 K at 2.76 Å", "F": "1 Br at 1.99 Å and 2 K at 2.61 Å"}, "shortest_distances_of_other_pairs_Å": {"K–K": 3.95}, "lowest_mixture_of_other_formulas": [{"formula": "KBrF2", "space_group": "R-3m", "share_of_atoms": 0.667, "formation_energy_eV_per_atom": -1.873, "structure_is_from": "OQMD"}, {"formula": "O2", "space_group": "C2/m", "share_of_atoms": 0.333, "formation_energy_eV_per_atom": -0.028, "structure_is_from": "the Materials Project"}], "energy_above_that_mixture_meV_per_atom": 111}, "structure": {"cell": {"a": 7.33, "b": 8.198, "c": 7.906}, "sites": [["K", "4a", 0, 0, 0], ["Br", "4c", 0, 0.4407, 0.25], ["O", "8f", 0, 0.3266, 0.0836], ["F", "8g", 0.2304, 0.9681, 0.25]], "relaxed_in": "r²SCAN", "before_relaxation": {"source": "a calculated one from the Open Quantum Materials Database", "space_group": "Cmcm", "cell": {"a": 7.322, "b": 7.815, "c": 7.499}, "sites": [["K", "4a", 0, 0, 0], ["Br", "4c", 0, 0.4487, 0.25], ["O", "8f", 0, 0.3261, 0.0731], ["F", "8g", 0.2301, 0.9803, 0.25]]}}, "notes_on_the_results": {"notes": ["DFT reaches this structure both by itself and after a learned potential has taken the relaxation's first steps. No distortion of lower symmetry was looked for, except any that an order of spins or orbitals brings, so the crystal may be unstable against one.", "No moments survive from a start with parallel spins.", "The band gap is indirect, from the zone-boundary point k = (0, 1, 0) to a point near k = (0.36, 0, 0). The least direct gap lies at a point near k = (0.39, 0, 0). Here k is in the reciprocal axes of the conventional cell."]}, "run_times": {"relaxation_and_ground_state": ["The learned potential PET-MAD, first guess at the structure, which DFT may not use (12 atoms): 14 s on 4 vCPUs (AMD EPYC).", "r²SCAN single point, 3 runs (12 atoms): from 11 s (63 k-points, spin-polarised) to 18 s (48 k-points, spin-polarised) on 4 vCPUs (Intel Xeon), summing to 44 s.", "r²SCAN relaxation, 2 runs (12 atoms): 12 s (32 k-points, 6 steps) and 23 s (48 k-points, 7 steps) on 4 vCPUs (Intel Xeon).", "r²SCAN single point with band energies, 2 runs (12 atoms, 45 k-points): 9 s (bands at 25 k-points) and 18 s (bands at 68 k-points) on 4 vCPUs (Intel Xeon).", "Together these used 8.0 vCPU-minutes."]}}